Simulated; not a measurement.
{"formula": "Sn3AsS6", "space_group": "P2_1/m", "property": "band gap", "method": {"name": "HSE06, without phonons or spin–orbit coupling, but for the values that name the coupling", "program": "dft", "known_error": "In our tests HSE06 closed several narrow gaps, of up to 0.3 eV, and an optical one of 0.75 eV. A zero can also be false where the real crystal has a lower symmetry."}, "notes": ["The calculation keeps the crystal's symmetry, so it could miss a gap that needs orbitals or charges to order, or atoms to pair."], "structure": {"cell": {"a": 11.214, "b": 3.652, "c": 12.28, "beta": 104.35}, "sites": [["Sn", "2e", 0.0497, 0.25, 0.357], ["Sn", "2e", 0.4304, 0.25, 0.8708], ["Sn", "2e", 0.6492, 0.25, 0.5506], ["As", "2e", 0.8406, 0.25, 0.0526], ["S", "2e", 0.027, 0.25, 0.8795], ["S", "2e", 0.2719, 0.25, 0.3066], ["S", "2e", 0.3949, 0.25, 0.0695], ["S", "2e", 0.4382, 0.25, 0.5999], ["S", "2e", 0.7477, 0.25, 0.2002], ["S", "2e", 0.8529, 0.25, 0.4942]], "relaxed_in": "r²SCAN+rVV10", "starting_structure": "a calculated one from the Alexandria database"}, "values": {"band_gap_eV": 0.0, "band_gap_with_spin_orbit_eV": 0.0}, "ground_state": {"method": "r²SCAN+rVV10", "program": "dft", "energy_above_hull_meV_per_atom": 130, "band_gap_eV": 0.0, "band_gap_with_spin_orbit_eV": 0.0, "magnetic_order": "none"}, "notes_on_the_results": {"notes": ["When HSE06 is made self-consistent with spin–orbit coupling, any gap is still under 0.05 eV."]}, "run_times": {"this_property": ["HSE06 single point with band energies (20 atoms, 36 k-points, bands at 8 k-points): 35 s on 32 vCPUs (AMD EPYC).", "HSE06+SOC single point with band energies (20 atoms, 36 k-points, bands at 2 k-points): 8.2 min on 16 vCPUs (AMD EPYC).", "Together these used 2.5 vCPU-hours."]}}